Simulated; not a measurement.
{"formula": "K2UMoO6", "space_group": "I4/mmm", "property": "band gap", "method": {"name": "HSE06, without phonons or spin–orbit coupling", "program": "dft", "known_error": "In our one test on a magnet of a 4d or 5d metal HSE06's gap was about 2 eV wider than the measured one, and in 44 magnetic insulators of 3d metals it missed by 0.7 eV on average."}, "notes": ["Whether the gap is direct is judged in the zone of the magnetic cell, which is twice as large as the crystal's primitive cell and folds its bands.", "Spin–orbit coupling, which is left out, may narrow this gap, as it does those of UO₃'s forms by 0.4 to 1.0 eV (Wei et al., 2025).", "Without it, HSE06's gaps for four of those are 0.3 to 1.3 eV wider than the measured ones.", "An atomic sphere holds only a third to three quarters of a 4d or 5d ion's spin.", "The remaining notes are on the crystal's structure and ground state.", "The gap in r²SCAN+U may be too narrow, but a U on Mo or W can also open a gap in a crystal that is really a metal.", "r²SCAN+U can choose the wrong magnetic order, or give one to a crystal that really has none.", "With a U, an order of the d orbitals can distort a crystal far more than it really does."], "caution": "Some of these results are doubtful; see the notes after them.", "values": {"band_gap_eV": 1.24, "gap_type": "indirect", "least_direct_gap_eV": 1.28, "band_gap_with_spin_orbit_eV": null, "sizes_of_the_largest_moments_within_atomic_spheres_μB": {"Mo": 1.0}}, "structure": {"cell": {"a": 5.83, "c": 8.268}, "sites": [["K", "4d", 0, 0.5, 0.25], ["U", "2a", 0, 0, 0], ["Mo", "2b", 0, 0, 0.5], ["O", "4e", 0, 0, 0.246], ["O", "8h", 0.2572, 0.2572, 0]], "relaxed_in": "r²SCAN+U (U = 1 eV on uranium and 2.7 eV on Mo)", "starting_structure": "a calculated one from the Alexandria database"}, "ground_state": {"method": "r²SCAN+U", "program": "dft", "energy_above_hull_meV_per_atom": 77, "band_gap_eV": 1.04, "band_gap_with_spin_orbit_eV": 0.94, "magnetic_order": "antiferromagnetic"}, "notes_on_the_results": {"notes": ["HSE06 can hold up moments and open a false gap in a compound of a 4d or 5d metal that is really a metal, as many ruthenates and molybdates are.", "HSE06 with spin–orbit coupling isn't set up here for magnets. The change that the coupling makes in r²SCAN+U would leave a gap of 1.14 eV, but what it does to this partly filled shell there needn't hold in HSE06.", "The remaining notes are on the crystal's structure and ground state.", "The crystal's structure is within 0.1 Å of space group Fm-3m.", "The crystal's relaxation began in space group Fm-3m with 10 atoms in the primitive cell, and didn't keep that symmetry."]}, "run_times": {"this_property": ["HSE06 single point with band energies, 2 runs (20 atoms, 24 k-points, bands at 6 k-points, spin-polarised): 5.8 to 8.9 min each on 16 vCPUs (Intel Xeon).", "PBEsol+U single point, 2 runs (20 atoms, 8 k-points, spin-polarised): 16 s each on 4 vCPUs (Intel Xeon).", "PBEsol+U search for the lowest filling of the orbitals (20 atoms, 8 k-points, spin-polarised, light settings): 74 s on 4 vCPUs (Intel Xeon).", "Together these used 4.1 vCPU-hours."]}}